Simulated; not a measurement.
{"title": "Al(CH₃)₃(g) → Al(CH₃)₂* + CH₃*, at the two atoms of one dimer (bare Ge and bare Ge) on otherwise H-covered Ge(001)-2×1", "sort": "dissociative adsorption", "process": "epitaxy on Ge from the vapour, or its doping, pretreatment or contamination", "equation": "Al(CH₃)₃(g) → Al(CH₃)₂* + CH₃*", "surface": "H-covered Ge(001)-2×1: rows of dimers, eight to a cell. Each dangling bond bears H, except at the reacting site. The site is the two atoms of one dimer (Ge and Ge), which are bare. What it costs to uncover a site isn't counted. In the equation, * marks a group on the surface.", "molecules": ["trimethylaluminium"], "series": [{"series": "dissociative adsorption, as the reaction changes (crystal: Ge; face: (001)-2×1; cover of the other sites: H; at the two atoms of one dimer (bare Ge and bare Ge))", "what_changes": "the reaction", "here": "Al(CH₃)₃(g) → Al(CH₃)₂* + CH₃*"}, {"series": "dissociative adsorption, as the crystal changes (reaction: Al(CH₃)₃(g) → Al(CH₃)₂* + CH₃*; face: (001)-2×1; cover of the other sites: H; site: the two atoms of one dimer)", "what_changes": "the crystal", "here": "Ge, at the two atoms of one dimer (bare Ge and bare Ge)"}, {"series": "dissociative adsorption, as the face changes (reaction: Al(CH₃)₃(g) → Al(CH₃)₂* + CH₃*; crystal: Ge; cover of the other sites: H)", "what_changes": "the face", "here": "(001)-2×1, at the two atoms of one dimer (bare Ge and bare Ge)"}], "method": {"slab": "The slab has 7 atomic layers, and was built at the bulk's r²SCAN+rVV10 lattice constants. Its lowest two layers are held, as is the underside's ending of H. The top's reconstruction and cover were chosen, and weren't tested against others. For this record DFT relaxed all but the 64 held atoms of the slab's 158 (Ge₁₁₂H₄₆), in a periodic cell of 16.00 by 16.00 Å at 90° (2.56 nm²) that is 27.5 Å high.", "dft": "Plane-wave PAW DFT in our DFT code, with a cutoff of 510 eV (around which the plane waves fade out), the single k-point (0.25, 0.25), Gaussian smearing of 0.02 eV and a dipole correction. Each gas is one molecule in a box, at the same cutoff. Structures were converged on r²SCAN+rVV10's own forces, to 0.03 eV/Å unless a doubt says otherwise, by our optimiser, in which a learned potential only chooses the next point. Each energy is then a single point with a search for lower electronic states, magnetic ones included. The values in HSE06-D3(BJ), rev-vdW-DF2 and RPBE are such single points on r²SCAN+rVV10's structures, and not those methods' own minima or saddles. RPBE has no dispersion term, so can put a state that dispersion binds, as it does a large adsorbed molecule, far too high.", "search": "Paths were searched with the potential PET-MAD (PET-MAD-S 1.6, learned from r²SCAN without spin), with D3(BJ) added. From 2 choices of reacting atoms it relaxed 103 poses with the bonds half made, tried to climb from 9 of them to saddles, and drove the bonds from 10 other starts, and found 9 paths, repeats included. One of the lowest paths was then tried in DFT. A lower path, or another reaction altogether, may exist. Any barrier between the gas and the path's start wasn't searched for in DFT.", "clusters": "A value “on a cluster” is the slab's in HSE06-D3(BJ), plus the named method's less HSE06-D3(BJ)'s on C3H21AlGe9, which is cut from each structure around the reacting atoms, with H on its 12 cut bonds. A gas is its own cluster. Those runs are our DFT code's, all-electron and scalar-relativistic, with the functionals in x2c-TZVPPall with added diffuse functions, and with no counterpoise correction. Whatever the cluster leaves out, such as most of a molecule's binding by dispersion, stays the hybrid's. As a test of the cut, the change from r²SCAN+rVV10 to HSE06-D3(BJ) in the reaction energy differs by 0.04 eV between cluster and slab, or 2% of that value.", "zero_point_terms": "They are harmonic, from the vibrations of 19 atoms at and around the reacting bonds, with all the others held. Each is for r²SCAN+rVV10's own states, and needn't suit a method whose value is between others."}, "known_errors": ["This sort of step missed our check against measurements. Against 3 measured activation energies of hydrides' and HCl's sticking on Si(001) and Ge(001), with zero-point terms added and the lowest of our mechanisms for each, r²SCAN+rVV10 was off by 0.33 eV on average (98% of their mean size), and too low in each. On the same structures the error was 0.26 eV (77%) in HSE06-D3(BJ), 0.21 eV (62%) in rev-vdW-DF2, 0.19 eV (57%) in RPBE. An apparent activation energy of sticking is only a rough measure of the saddle's energy from the gas.", "In 94 random steps of this kind, a second search with two to four times the tries found a path more than 0.1 eV lower, or one with no barrier, in 6, where barriers averaged 1.0 eV. Six slower ones hadn't ended, and neither search can find a mechanism that wasn't among its routes.", "On our structures, mostly of non-metals, VASP's single points repeated 133 of r²SCAN+rVV10's barriers to 0.008 eV on average (1% of their mean size), and 159 reaction energies to 0.012 eV (1%). A finer k-mesh moved such values by under 0.01 eV on average (under 1%), and by 0.17 eV at most.", "Energies are electronic ones, extrapolated to no smearing, with no zero-point, thermal or entropy terms and no spin–orbit coupling. They hold for this slab and coverage, and the slab's size wasn't varied for this case."], "reacting_bonds": {"site_and_mechanism": "Al(CH₃)₂ goes to a surface Ge atom and CH₃ to the other", "bonds_to_form": ["Al159–Ge12", "C160–Ge11"], "bonds_to_break": ["Al159–C160"]}, "outcome": "No barrier was found along this path. DFT followed it downhill to the reacted state. It starts 0.32 eV below the reactants apart, with the gas's nearest atom 2.9 Å from one of the surface's. The gas can also stay whole, as the adsorbed complex, and the barrier from that is unknown.", "values": [{"quantity": "barrier from the path's start to its end", "definition": "No saddle was found, in r²SCAN+rVV10. The other methods didn't test that.", "eV": {"r²SCAN+rVV10": 0.0}}, {"quantity": "adsorption energy", "definition": "The energy of the adsorbed complex less that of the reactants apart. It's negative where the gas binds, before it reacts. Only places near the reacting sites were searched.", "eV": {"r²SCAN+rVV10": -0.83, "HSE06-D3(BJ)": -0.93, "rev-vdW-DF2": -0.68, "RPBE": 0.08, "ωB97M-V on a cluster": -0.84}, "agreement": "The slab's 3 methods with dispersion agree on the sign, and span 0.25 eV, or 30% of r²SCAN+rVV10's value. RPBE, without dispersion, has the opposite sign to r²SCAN+rVV10.", "zero_point_term_to_add_eV": {"r²SCAN+rVV10": 0.04}}, {"quantity": "reaction energy", "definition": "The energy of the path's end less that of the reactants apart. It's negative where the step releases energy. The product is the minimum in which this path ends, and may not be the lowest.", "eV": {"r²SCAN+rVV10": -1.93, "HSE06-D3(BJ)": -2.05, "rev-vdW-DF2": -1.55, "RPBE": -0.94, "ωB97M-V on a cluster": -2.0}, "agreement": "The slab's 3 methods with dispersion agree on the sign, and span 0.50 eV, or 26% of r²SCAN+rVV10's value. RPBE, without dispersion, has the same sign as r²SCAN+rVV10.", "zero_point_term_to_add_eV": {"r²SCAN+rVV10": 0.09}}, {"quantity": "reaction energy to the lowest product found", "definition": "The same equation's energy, to the lowest product of a separate search over sites and conformers, which a learned potential proposed and DFT relaxed. No path to that product was calculated. This case's series take this value. Its route or site, before it relaxed: Al(CH₃)₂ goes to a surface Ge atom and CH₃ to the other. In it Ge11 is bonded to C160, Ge23, Ge27 and Ge12; Ge12 is bonded to Ge28, Ge24, Al159 and Ge11; Al159 is bonded to C164, C168 and Ge12; C160 is bonded to H161, H163, H162 and Ge11. It's the lower of the two in r²SCAN+rVV10, but in RPBE the product of the plain reaction energy lies lower.", "eV": {"r²SCAN+rVV10": -2.01, "HSE06-D3(BJ)": -2.15, "rev-vdW-DF2": -1.64, "RPBE": -0.91}, "agreement": "The slab's 3 methods with dispersion agree on the sign, and span 0.51 eV, or 25% of r²SCAN+rVV10's value. RPBE, without dispersion, has the same sign as r²SCAN+rVV10."}], "states": {"about": "All of these are r²SCAN+rVV10's, unless a key names another method. An atom's number is its place in the cell, and a bonded neighbour is any atom within about 1.3 times the sum of the covalent radii, which at a saddle can be a mere contact. Energies count from the surface before the step, with any arriving gas far away. Bader's charges are left out where their basins were doubtful, and on a slab with covalent bonds between like atoms, where their signs can mislead. Löwdin's are on another scale, and are too positive by the electrons that their orbitals miss, as their mean shows. A slab's gap and edges are those of the whole thin slab at its k-points, surface states and underside included, so they aren't the material's own. Those points omit Γ, so they can overstate even the slab's gap, and serve only to compare states. Where a molecule has no bound empty level, its LUMO is a state of its box. The dipole is the whole cell's, and is positive where its positive end is on top.", "in_order": [{"state": "the surface before the step", "is": "a minimum", "bonded_neighbours_Å": {"Ge11": "Ge23 2.43, Ge27 2.44, Ge12 2.50", "Ge12": "Ge11 2.50, Ge28 2.52, Ge24 2.52"}, "loewdin_charges_e": {"Ge11": 0.21, "Ge12": -0.1, "mean of all atoms": 0.03}, "gap_eV": {"r²SCAN+rVV10": 1.12, "HSE06-D3(BJ)": 1.5}, "band_edges_from_the_vacuum_eV": {"r²SCAN+rVV10": {"highest_filled": -5.08, "lowest_empty": -3.97}, "HSE06-D3(BJ)": {"highest_filled": -5.24, "lowest_empty": -3.74}}, "dipole_e_Å": 0.15}, {"state": "the arriving gas", "is": "a molecule of AlC₃H₉", "lengths_Å": {"Al159–C160": 1.95}, "bonded_neighbours_Å": {"Al159": "C168 1.95, C164 1.95, C160 1.95", "C160": "H162 1.09, H163 1.09, H161 1.10, Al159 1.95"}, "loewdin_charges_e": {"Al159": 1.21, "C160": -0.89, "mean of all atoms": 0.03}, "homo_lumo_gap_eV": {"r²SCAN+rVV10": 5.76, "HSE06-D3(BJ)": 6.41}}, {"state": "the adsorbed complex", "is": "a minimum off the path, the lowest that was found with the gas whole, which may lie at another site", "energy_eV": -0.83, "lengths_Å": {"Al159–C160": 1.97, "Al159–Ge12": 2.69, "C168–Ge12": 3.54}, "bonded_neighbours_Å": {"Ge12": "Ge28 2.49, Ge24 2.49, Ge11 2.49, Al159 2.69", "Al159": "C160 1.97, C168 1.98, C164 1.98, Ge12 2.69", "C160": "H163 1.09, H162 1.09, H161 1.10, Al159 1.97", "C168": "H170 1.09, H171 1.10, H169 1.10, Al159 1.98"}, "loewdin_charges_e": {"Ge12": -0.06, "Al159": 0.95, "C160": -0.86, "C168": -0.84, "mean of all atoms": 0.03}, "gap_eV": {"r²SCAN+rVV10": 1.02, "HSE06-D3(BJ)": 1.41}, "dipole_e_Å": -0.22}, {"state": "the path's start", "is": "no minimum, but the point from which DFT's free relaxation began, as the potential's search placed it", "energy_eV": -0.32, "lengths_Å": {"Al159–Ge12": 4.15, "C160–Ge11": 3.91, "Al159–C160": 1.96}}, {"state": "the path's end", "is": "a minimum", "energy_eV": -1.93, "lengths_Å": {"Al159–Ge12": 2.46, "C160–Ge11": 1.98, "Al159–C160": 3.47}, "bonded_neighbours_Å": {"Ge11": "C160 1.98, Ge23 2.45, Ge27 2.45, Ge12 2.54", "Ge12": "Ge24 2.46, Ge28 2.46, Ge11 2.54, Al159 2.46", "Al159": "C168 1.95, C164 1.95, Ge12 2.46", "C160": "H163 1.09, H162 1.09, H161 1.09, Ge11 1.98"}, "loewdin_charges_e": {"Ge11": 0.29, "Ge12": -0.17, "Al159": 0.95, "C160": -0.68, "mean of all atoms": 0.03}, "gap_eV": {"r²SCAN+rVV10": 1.78, "HSE06-D3(BJ)": 2.17}, "dipole_e_Å": 0.47}]}, "structures": {"about": "Positions in Å of the reacting groups and the atoms that hold them, with the vacuum along +z. The slab is periodic in its plane, so two bonded atoms may be printed a cell apart. The minima and saddles are r²SCAN+rVV10's.", "the path's start": "Ge11 9.06 8.00 14.99; Ge12 11.44 8.00 15.76; Ge23 8.09 5.96 14.08; Ge24 11.88 6.10 14.16; Ge27 8.08 10.04 14.09; Ge28 11.88 9.90 14.16; Al159 9.41 7.78 19.38; C160 7.61 7.80 18.62; H161 6.92 7.72 19.48; H162 7.34 8.71 18.09; H163 7.37 6.94 17.97; C164 10.19 9.45 20.03; H165 9.93 9.57 21.09; H166 11.28 9.46 19.98; H167 9.81 10.34 19.52; C168 10.24 6.05 19.80; H169 10.79 5.65 18.94; H170 10.95 6.12 20.63; H171 9.49 5.30 20.06", "the path's end": "Ge11 8.77 8.00 15.34; Ge12 11.31 8.00 15.43; Ge23 8.13 6.01 14.07; Ge24 11.88 6.02 14.09; Ge27 8.12 9.99 14.07; Ge28 11.87 9.98 14.08; Al159 11.40 8.08 17.89; C160 8.01 7.99 17.17; H161 8.35 7.11 17.72; H162 8.30 8.90 17.71; H163 6.92 7.96 17.11; C164 11.09 9.80 18.74; H165 10.68 9.67 19.75; H166 12.03 10.35 18.85; H167 10.42 10.45 18.18; C168 11.59 6.45 18.94; H169 11.53 5.53 18.36; H170 12.56 6.45 19.45; H171 10.82 6.42 19.72"}, "run_times": ["relaxations with the learned potential PET-MAD and D3(BJ) (158 atoms): 27 s on 8 vCPUs (Intel Xeon).", "search for the step's paths with the learned potential PET-MAD and D3(BJ) (171 atoms): 1,884 s on 16 vCPUs (AMD EPYC).", "r²SCAN+rVV10 relaxation in our DFT code, with the learned potential PET-MAD choosing the steps, 7 runs (158 to 171 atoms): 108 to 498 s each on 16 vCPUs (AMD EPYC, Intel Xeon).", "r²SCAN+rVV10 single point in our DFT code, with a search for lower electronic states, 9 runs (158 to 171 atoms): 293 to 1,813 s each on 16 vCPUs (AMD EPYC, Intel Xeon).", "r²SCAN+rVV10 relaxation of a molecule in our DFT code, with the learned potential PET-MAD choosing the steps (13 atoms): 23 s on 8 vCPUs (AMD EPYC).", "r²SCAN+rVV10 single point of a molecule in our DFT code, with a search for lower electronic states (13 atoms): 24 s on 8 vCPUs (AMD EPYC).", "r²SCAN+rVV10 search for saddles and their ends in our DFT code, with the learned potential PET-MAD choosing the steps (171 atoms): 1,044 s on 16 vCPUs (AMD EPYC).", "search for the lowest product with the learned potential PET-MAD and D3(BJ) (171 atoms): 585 s on 16 vCPUs (AMD EPYC).", "rev-vdW-DF2 single point in our DFT code, with a search for lower electronic states, 2 runs (158 to 171 atoms): 143 to 406 s each on 16 vCPUs (AMD EPYC, AMD EPYC 9755).", "RPBE single point in our DFT code, with a search for lower electronic states, 2 runs (158 to 171 atoms): 138 to 381 s each on 16 vCPUs (AMD EPYC, AMD EPYC 9755).", "HSE06-D3(BJ) single point in our DFT code, with a search for lower electronic states (171 atoms): 49 s on one H100.", "ωB97M-V single point in our DFT code, with a search for lower electronic states (171 atoms): 143 s on one H100.", "rev-vdW-DF2 single point of a molecule in our DFT code, with a search for lower electronic states (13 atoms): 16 s on 8 vCPUs (AMD EPYC).", "RPBE single point of a molecule in our DFT code, with a search for lower electronic states (13 atoms): 10 s on 8 vCPUs (AMD EPYC).", "HSE06-D3(BJ) single point of a molecule in our DFT code, with a search for lower electronic states (13 atoms): 24 s on 8 vCPUs (AMD EPYC).", "HSE06-D3(BJ) single point in our DFT code, with a search for lower electronic states (158 atoms): 40 s on one H200.", "rev-vdW-DF2 single points on 2 structures in our DFT code, with a search for lower electronic states (171 atoms): 444 s on 16 vCPUs (AMD EPYC).", "RPBE single points on 2 structures in our DFT code, with a search for lower electronic states (171 atoms): 691 s on 16 vCPUs (AMD EPYC).", "a run of our DFT code that needed more memory (171 atoms): 1,264 s on 16 vCPUs (Intel Xeon).", "HSE06-D3(BJ) single points on 2 structures in our DFT code, with a search for lower electronic states (171 atoms): 90 s on one H100.", "r²SCAN+rVV10 force constants by finite differences in our DFT code, 3 runs (158 to 171 atoms): 803 to 14,904 s each on 16 vCPUs (AMD EPYC, Intel Xeon).", "r²SCAN+rVV10 force constants by finite differences in our DFT code (13 atoms): 209 s on 8 vCPUs (AMD EPYC).", "single points of a molecule or a capped cluster in HSE06-D3(BJ), ωB97M-V, r²SCAN+rVV10, in a triple-zeta basis, in our DFT code, 2 runs (13 to 21 atoms): 11 to 26 s each on 8 vCPUs (AMD EPYC).", "single points of a molecule or a capped cluster in HSE06-D3(BJ), ωB97M-V, r²SCAN+rVV10, in a triple-zeta basis, in our DFT code, 2 runs (34 atoms): 49 to 50 s each on 16 vCPUs (AMD EPYC 9755)."]}